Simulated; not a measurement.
{"formula": "GaNbO4", "space_group": "C2/m", "property": "second-order optical susceptibility", "method": {"name": "the symmetry of the structure as r²SCAN relaxed it, within 0.03 Å", "program": "dft", "known_error": "It is exact for that structure, but the relaxation can lose a weak distortion, and can't find one that the starting structure's symmetry forbids."}, "notes": ["The remaining notes are on the crystal's structure and ground state.", "In a wide-gap oxide of Ti, V, Nb, Ta, Mo or W, the gap in r²SCAN is typically 0 to 15% below the measured edge of absorption, by our tests."], "values": {"powder_d_pm_per_V": 0.0, "largest_d_with_pump_and_harmonic_polarised_alike_pm_per_V": 0.0}, "structure": {"cell": {"a": 12.491, "b": 3.795, "c": 6.622, "beta": 107.9}, "sites": [["Ga", "4i", 0.1976, 0, 0.316], ["Nb", "4i", 0.1035, 0, 0.7323], ["O", "4i", 0.0543, 0, 0.3649], ["O", "4i", 0.1379, 0, 0.0162], ["O", "4i", 0.259, 0, 0.6454], ["O", "4i", 0.3621, 0, 0.2979]], "relaxed_in": "r²SCAN", "starting_structure": "a measured one from the Crystallography Open Database"}, "ground_state": {"method": "r²SCAN", "program": "dft", "energy_above_hull_meV_per_atom": 0, "magnetic_order": "none"}, "notes_on_the_results": {"notes": ["It is zero, since the crystal has an inversion centre.", "The remaining notes are on the crystal's structure and ground state.", "The crystal's relaxation began in space group C2 with 12 atoms in the primitive cell, and ended within 0.03 Å of the higher symmetry of space group C2/m."]}}